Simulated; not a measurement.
{"material": "Nb on ZnO(000-1)", "family": "contacts to zinc oxide and gallium oxide", "design": {"semiconductor": "ZnO", "face": "(000-1)", "contact": "Nb"}, "name": "Nb on ZnO(000-1)", "semiconductor": "ZnO", "semiconductor_face": "(000-1)", "contact": "Nb", "contact_structure": "bcc", "contact_space_group": "Im-3m", "spin": "none, so any magnetic order is left out", "terminating_element": null, "segregated_element": null, "method": "Periodic cells of alternating semiconductor and contact, each with two interfaces and its own orientation of the contact, which takes the strain. The learned potential PET-MAD chose each cell's endings and arrangement. Our DFT code then relaxed all but the semiconductor's middle in r²SCAN (PAW, 480 eV). A barrier joins r²SCAN's Fermi level to the bulk's HSE06 band edges through the electrostatic potential in that middle, with spin–orbit coupling in the valence edge. It is the named face's, and the interface energy is the mean of that face's and the opposite one's. The interface energy is against the bulk semiconductor and the strained contact, whose strain energy is the learned potential's, at the chemical potentials given, which are in the middle of any range that is left free, and against the pure element for any added atoms. That with no reservoir has each cell at the potentials that favour it least, of those that the two crystals allow. A relaxation has settled once its forces are under 0.12 eV/Å and the next step promises under 0.03 eV, or once they are under 0.35 eV/Å and two steps have gained under 0.03 eV.", "check_against_measurements": {"summary": "This method failed its comparison with measurements on such contacts. Against published electron barriers of 28 contacts on ZnO and β-Ga₂O₃, it was 0.57 eV off (root mean square), and 0.28 eV too low on average. The difference between two contacts was 0.75 eV off, which is worse than the 0.25 eV of predicting none, as it makes barriers vary with the metal far more than measured ones do. Compounds and interface energies are unchecked. That comparison came before the search was made to favour stoichiometric faces, and a rerun of most of its cases was still worse than predicting none. The calculated gaps of ZnO and β-Ga₂O₃ are only 2.50 and 4.19 eV, against a measured 3.35 (as quoted in Allen's thesis, University of Canterbury, 2008) and 4.88 (as quoted by Mock et al., Physical Review B 96, 245205, 2017), so hole barriers are probably too low. So these values are this method's, and aren't known to be a real contact's.", "properties": {}}, "notes": ["on this polar face the barrier is rough, as the potential's slope in the semiconductor's middle is followed in a straight line to the face", "every interface is clean and at 0 K; the search lets the outer 3 to 4 Å of each crystal mix, which for a reactive metal can take up most or all of the contact, as that may be only 11 Å thick", "the search is short and can miss the lowest arrangement, and the barriers have no image lowering or band bending", "the k-mesh is shifted to leave out the zone's centre, so states at a band's very edge aren't sampled; a negative barrier means that the Fermi level lies in the band, and its size is rough", "VASP supplied the band edges' small steps from the k-mesh to the true extrema, and the spin–orbit shift", "in choosing the cells, any more or less O than a stoichiometric face has was priced at whichever end of the semiconductor's range of chemical potentials favours it least", "the search could add or remove outer atoms, so the element that meets the contact needn't be the one that usually ends this face"], "caution": "Some of these results are doubtful; see the notes after them.", "electron_barrier_eV": -0.24, "hole_barrier_eV": 2.74, "hse06_band_gap_eV": 2.5, "interface_energy_J_per_m2": -2.56, "interface_energy_with_no_reservoir_J_per_m2": -0.34, "values_are": "means over the cells", "cells_without_a_result": 0, "barrier_standard_error_eV": 0.16, "barrier_standard_error_is": "from the 0.27 eV by which such a contact's cells usually scatter", "chemical_potentials_against_the_elements_eV": {"Zn": -1.64, "O": -1.64, "Nb": 0.0}, "cells": [{"contact_face": "(110)", "contact_strains_percent": [6.2, -4.9], "area_angstrom2": 54.5, "formula": "Nb40O58Zn48", "electron_barrier_eV": -0.01, "hole_barrier_eV": 2.51, "interface_energy_J_per_m2": -3.03, "rough_electron_barrier_at_the_opposite_face_eV": -0.14, "k_mesh": [6, 4, 1], "largest_force_eV_per_angstrom": 0.083, "relaxation_settled": true, "thickest_mixed_layer_angstrom": 0.9, "contact_atoms": 40, "contact_atoms_over_3.6_angstrom_from_the_semiconductors": 17, "structure_from_the_learned_potential": {"lattice_angstrom": [[4.858, 2.805, 0.0], [-4.858, 8.415, 0.0], [0.061, -4.286, 35.83]], "species": ["Nb", "Nb", "Nb", "Nb", "Nb", "Nb", "Nb", "O", "O", "Nb", "Nb", "Nb", "Nb", "Nb", "Nb", "O", "O", "O", "O", "O", "O", "O", "Zn", "Zn", "Zn", "Zn", "Zn", "Zn", "O", "O", "O", "O", "O", "Zn", "Zn", "Zn", "Zn", "Zn", "Zn", "O", "O", "O", "O", "O", "O", "Zn", "Zn", "Zn", "Zn", "Zn", "Zn", "O", "O", "O", "O", "O", "O", "Zn", "Zn", "Zn", "Zn", "Zn", "Zn", "O", "O", "O", "O", "O", "O", "Zn", "Zn", "Zn", "Zn", "Zn", "Zn", "O", "O", "O", "O", "O", "O", "Zn", "Zn", "Zn", "Zn", "Zn", "Zn", "O", "O", "O", "O", "O", "O", "Zn", "Zn", "Zn", "Zn", "Zn", "Zn", "O", "O", "O", "O", "O", "O", "Zn", "Zn", "Zn", "Zn", "Zn", "Zn", "O", "O", "O", "O", "O", "Nb", "Nb", "Nb", "Nb", "Nb", "O", "Nb", "O", "O", "Nb", "Nb", "Nb", "Nb", "Nb", "Nb", "Nb", "Nb", "Nb", "Nb", "Nb", "Nb", "Nb", "Nb", "Nb", "Nb", "Nb", "Nb", "Nb", "Nb", "Nb"], "cartesian_positions_angstrom": [[-2.969, 8.788, -13.732], [-0.577, 6.828, -13.622], [0.532, 9.206, -13.657], [1.341, 4.812, -13.519], [3.217, 2.755, -13.56], [-0.139, 2.311, -13.498], [-2.023, 4.431, -13.509], [-3.339, 7.474, -12.084], [-1.792, 4.35, -11.429], [-1.55, 8.454, -11.332], [4.677, 2.837, -11.297], [1.456, 2.556, -11.198], [-0.291, 5.65, -11.073], [1.313, 8.321, -11.146], [2.622, 5.197, -11.041], [-3.26, 9.264, -10.152], [0.812, 4.154, -10.128], [-1.766, 6.703, -10.113], [-0.121, 9.364, -10.083], [3.219, 3.461, -10.058], [1.173, 6.627, -9.988], [3.274, 5.638, -7.622], [0.07, 3.773, -8.158], [-3.228, 9.336, -8.128], [-1.637, 6.574, -8.1], [1.584, 6.56, -8.034], [-0.011, 9.366, -8.082], [3.246, 3.718, -8.065], [-3.247, 5.631, -7.505], [-1.619, 8.43, -7.504], [1.621, 2.786, -7.511], [-0.039, 5.607, -7.497], [0.018, 0.01, -7.505], [-3.239, 5.618, -5.5], [-1.621, 8.421, -5.506], [-1.61, 2.814, -5.553], [-0.01, 5.607, -5.496], [0.006, 0.007, -5.502], [1.618, 2.803, -5.508], [0.0, 9.357, -4.92], [1.622, 0.941, -4.915], [1.628, 6.541, -4.943], [-1.62, 6.553, -4.916], [3.238, 3.758, -4.941], [-0.005, 3.735, -4.927], [0.0, 9.35, -2.929], [1.619, 0.935, -2.929], [1.619, 6.545, -2.929], [-1.619, 6.545, -2.929], [3.239, 3.74, -2.929], [0.0, 3.74, -2.929], [-3.239, 5.61, -2.296], [-1.619, 8.415, -2.296], [-1.619, 2.805, -2.296], [0.0, 5.61, -2.296], [0.0, 0.0, -2.296], [1.619, 2.805, -2.296], [-3.239, 5.61, -0.316], [-1.619, 8.415, -0.316], [-1.619, 2.805, -0.316], [0.0, 5.61, -0.316], [0.0, 0.0, -0.316], [1.619, 2.805, -0.316], [0.0, 9.35, 0.316], [1.619, 0.935, 0.316], [1.619, 6.545, 0.316], [-1.619, 6.545, 0.316], [3.239, 3.74, 0.316], [0.0, 3.74, 0.316], [0.0, 9.35, 2.296], [1.619, 0.935, 2.296], [1.619, 6.545, 2.296], [-1.619, 6.545, 2.296], [3.239, 3.74, 2.296], [0.0, 3.74, 2.296], [-3.239, 5.61, 2.929], [-1.619, 8.415, 2.929], [-1.619, 2.805, 2.929], [0.0, 5.61, 2.929], [0.0, 0.0, 2.929], [1.619, 2.805, 2.929], [-3.234, 5.61, 4.893], [-1.62, 8.403, 4.899], [-1.609, 2.801, 4.891], [0.0, 5.598, 4.895], [-0.016, -0.005, 4.898], [1.61, 2.81, 4.894], [0.003, 9.342, 5.534], [1.612, 0.936, 5.52], [1.624, 6.538, 5.536], [-1.611, 6.533, 5.557], [3.226, 3.744, 5.556], [-0.004, 3.738, 5.581], [1.651, 6.527, 7.476], [1.596, 0.94, 7.465], [3.199, 3.76, 7.513], [0.019, 9.329, 7.493], [-1.594, 6.511, 7.518], [-0.015, 3.728, 7.544], [-1.638, 8.412, 8.088], [4.83, 2.803, 8.098], [-3.225, 5.591, 8.152], [0.045, 5.6, 8.207], [1.606, 2.787, 8.203], [-1.616, 2.8, 8.236], [-1.696, 8.385, 10.01], [4.714, 2.798, 10.02], [1.696, 8.135, 10.1], [0.297, 5.792, 10.124], [1.536, 2.763, 10.14], [3.0, 5.781, 10.211], [-0.004, 9.307, 10.565], [-1.532, 6.505, 10.588], [-3.35, 9.257, 10.716], [3.164, 3.775, 10.767], [-0.06, 3.712, 10.87], [-0.293, 9.269, 12.581], [-1.042, 6.702, 12.582], [0.43, 4.431, 12.687], [-3.302, 8.893, 12.772], [3.192, 3.26, 12.817], [-3.102, 6.742, 12.841], [1.866, 7.188, 12.911], [2.308, 5.196, 12.954], [0.022, 1.622, 13.404], [-3.103, 6.706, 14.987], [1.026, 2.67, 15.001], [2.36, 5.121, 15.072], [-1.708, 9.134, 15.111], [0.331, 7.109, 15.146], [-1.081, 4.708, 15.152], [4.551, 3.068, 15.194], [-3.465, 8.901, 17.464], [-0.009, 9.317, 17.502], [-1.376, 6.931, 17.482], [-0.681, 2.494, 17.456], [2.778, 2.915, 17.505], [2.084, 7.321, 17.469], [0.692, 4.886, 17.478], [4.54, 3.102, 19.886], [-1.721, 9.132, 19.903], [-3.14, 6.734, 19.859], [2.453, 5.093, 19.838], [1.082, 2.709, 19.847], [0.315, 7.12, 19.838], [-1.075, 4.694, 19.781]]}, "structure_relaxed_in_r2scan": {"lattice_angstrom": [[4.858, 2.805, 0.0], [-4.858, 8.415, 0.0], [-0.033, -4.292, 35.76]], "species": ["Nb", "Nb", "Nb", "Nb", "Nb", "Nb", "Nb", "O", "O", "Nb", "Nb", "Nb", "Nb", "Nb", "Nb", "O", "O", "O", "O", "O", "O", "O", "Zn", "Zn", "Zn", "Zn", "Zn", "Zn", "O", "O", "O", "O", "O", "Zn", "Zn", "Zn", "Zn", "Zn", "Zn", "O", "O", "O", "O", "O", "O", "Zn", "Zn", "Zn", "Zn", "Zn", "Zn", "O", "O", "O", "O", "O", "O", "Zn", "Zn", "Zn", "Zn", "Zn", "Zn", "O", "O", "O", "O", "O", "O", "Zn", "Zn", "Zn", "Zn", "Zn", "Zn", "O", "O", "O", "O", "O", "O", "Zn", "Zn", "Zn", "Zn", "Zn", "Zn", "O", "O", "O", "O", "O", "O", "Zn", "Zn", "Zn", "Zn", "Zn", "Zn", "O", "O", "O", "O", "O", "O", "Zn", "Zn", "Zn", "Zn", "Zn", "Zn", "O", "O", "O", "O", "O", "Nb", "Nb", "Nb", "Nb", "Nb", "O", "Nb", "O", "O", "Nb", "Nb", "Nb", "Nb", "Nb", "Nb", "Nb", "Nb", "Nb", "Nb", "Nb", "Nb", "Nb", "Nb", "Nb", "Nb", "Nb", "Nb", "Nb", "Nb", "Nb"], "cartesian_positions_angstrom": [[-2.913, 8.825, -13.72], [-0.529, 6.917, -13.674], [0.563, 9.276, -13.658], [1.436, 4.881, -13.654], [3.314, 2.855, -13.605], [-0.022, 2.422, -13.64], [-2.026, 4.492, -13.65], [-3.292, 7.432, -12.012], [-1.808, 4.633, -11.646], [-1.505, 8.383, -11.29], [4.771, 2.911, -11.327], [1.458, 2.728, -11.278], [-0.06, 5.606, -11.209], [1.277, 8.263, -11.152], [3.154, 5.385, -11.289], [-3.219, 9.385, -10.159], [-0.029, 3.633, -10.113], [-1.644, 6.633, -10.1], [-0.082, 9.386, -10.073], [3.216, 3.67, -10.116], [1.41, 6.427, -10.043], [3.21, 5.592, -7.515], [-0.023, 3.719, -8.144], [-3.242, 9.345, -8.187], [-1.642, 6.55, -8.152], [1.572, 6.517, -8.077], [-0.03, 9.356, -8.094], [3.221, 3.722, -8.128], [-3.263, 5.598, -7.519], [-1.646, 8.416, -7.498], [1.603, 2.793, -7.517], [-0.053, 5.576, -7.491], [-0.002, 0.012, -7.518], [-3.248, 5.608, -5.534], [-1.633, 8.414, -5.526], [-1.628, 2.797, -5.532], [-0.02, 5.598, -5.519], [-0.003, 0.004, -5.535], [1.611, 2.798, -5.539], [-0.008, 9.351, -4.911], [1.61, 0.935, -4.902], [1.607, 6.54, -4.912], [-1.633, 6.543, -4.903], [3.23, 3.733, -4.91], [-0.009, 3.727, -4.905], [0.0, 9.35, -2.929], [1.619, 0.935, -2.929], [1.619, 6.545, -2.929], [-1.619, 6.545, -2.929], [3.239, 3.74, -2.929], [0.0, 3.74, -2.929], [-3.239, 5.61, -2.296], [-1.619, 8.415, -2.296], [-1.619, 2.805, -2.296], [0.0, 5.61, -2.296], [0.0, 0.0, -2.296], [1.619, 2.805, -2.296], [-3.239, 5.61, -0.316], [-1.619, 8.415, -0.316], [-1.619, 2.805, -0.316], [0.0, 5.61, -0.316], [0.0, 0.0, -0.316], [1.619, 2.805, -0.316], [0.0, 9.35, 0.316], [1.619, 0.935, 0.316], [1.619, 6.545, 0.316], [-1.619, 6.545, 0.316], [3.239, 3.74, 0.316], [0.0, 3.74, 0.316], [0.0, 9.35, 2.296], [1.619, 0.935, 2.296], [1.619, 6.545, 2.296], [-1.619, 6.545, 2.296], [3.239, 3.74, 2.296], [0.0, 3.74, 2.296], [-3.239, 5.61, 2.929], [-1.619, 8.415, 2.929], [-1.619, 2.805, 2.929], [0.0, 5.61, 2.929], [0.0, 0.0, 2.929], [1.619, 2.805, 2.929], [-3.231, 5.616, 4.911], [-1.618, 8.406, 4.915], [-1.604, 2.804, 4.905], [0.001, 5.603, 4.906], [-0.015, -0.004, 4.91], [1.612, 2.815, 4.909], [0.003, 9.346, 5.532], [1.612, 0.939, 5.51], [1.627, 6.538, 5.517], [-1.607, 6.536, 5.552], [3.229, 3.746, 5.55], [-0.001, 3.743, 5.573], [1.648, 6.526, 7.477], [1.589, 0.939, 7.477], [3.209, 3.765, 7.532], [0.013, 9.336, 7.518], [-1.583, 6.516, 7.542], [-0.016, 3.754, 7.563], [-1.646, 8.418, 8.075], [4.831, 2.806, 8.104], [-3.223, 5.589, 8.114], [0.055, 5.616, 8.214], [1.604, 2.793, 8.169], [-1.614, 2.809, 8.21], [-1.708, 8.392, 10.025], [4.748, 2.796, 10.064], [1.709, 8.13, 10.078], [0.291, 5.839, 10.189], [1.552, 2.764, 10.122], [3.022, 5.799, 10.212], [0.012, 9.283, 10.498], [-1.584, 6.503, 10.549], [-3.337, 9.292, 10.693], [3.158, 3.787, 10.716], [-0.034, 3.734, 10.825], [-0.265, 9.262, 12.548], [-1.071, 6.692, 12.588], [0.379, 4.405, 12.681], [-3.283, 8.877, 12.83], [3.284, 3.257, 12.782], [-3.113, 6.696, 12.783], [1.844, 7.122, 12.837], [2.276, 5.124, 12.869], [0.02, 1.635, 13.361], [-3.092, 6.66, 14.982], [1.086, 2.681, 14.964], [2.399, 5.115, 15.004], [-1.683, 9.1, 15.093], [0.348, 7.086, 15.101], [-1.087, 4.707, 15.142], [4.607, 3.042, 15.174], [-3.443, 8.903, 17.378], [-0.023, 9.305, 17.449], [-1.363, 6.92, 17.44], [-0.666, 2.516, 17.387], [2.793, 2.939, 17.428], [2.07, 7.304, 17.4], [0.698, 4.888, 17.422], [4.542, 3.164, 19.698], [-1.755, 9.181, 19.763], [-3.144, 6.738, 19.78], [2.413, 5.116, 19.738], [1.028, 2.759, 19.741], [0.295, 7.115, 19.768], [-1.135, 4.725, 19.702]]}}, {"contact_face": "(110)", "contact_strains_percent": [0.1, -1.9], "area_angstrom2": 45.4, "formula": "Nb35O48Zn40", "electron_barrier_eV": -0.32, "hole_barrier_eV": 2.82, "interface_energy_J_per_m2": -2.65, "rough_electron_barrier_at_the_opposite_face_eV": -0.46, "k_mesh": [6, 4, 1], "largest_force_eV_per_angstrom": 0.11, "relaxation_settled": true, "thickest_mixed_layer_angstrom": 2.8, "contact_atoms": 35, "contact_atoms_over_3.6_angstrom_from_the_semiconductors": 12, "structure_from_the_learned_potential": {"lattice_angstrom": [[4.858, 2.805, 0.0], [-6.478, 5.61, 0.0], [-2.354, 3.148, 36.008]], "species": ["Nb", "Nb", "Nb", "Nb", "Nb", "Nb", "O", "O", "Nb", "Nb", "Nb", "Nb", "Nb", "O", "O", "O", "O", "O", "O", "Zn", "Zn", "Zn", "O", "O", "O", "Zn", "Zn", "O", "Zn", "Zn", "Zn", "Zn", "Zn", "O", "O", "O", "O", "O", "Zn", "Zn", "Zn", "Zn", "Zn", "O", "O", "O", "O", "O", "Zn", "Zn", "Zn", "Zn", "Zn", "O", "O", "O", "O", "O", "Zn", "Zn", "Zn", "Zn", "Zn", "O", "O", "O", "O", "O", "Zn", "Zn", "Zn", "Zn", "Zn", "O", "O", "O", "O", "O", "Zn", "Zn", "Zn", "Zn", "Zn", "O", "O", "O", "O", "O", "Zn", "Zn", "Zn", "Zn", "O", "O", "Nb", "O", "O", "O", "Nb", "Nb", "Nb", "Nb", "Nb", "O", "Zn", "Nb", "Nb", "Nb", "Nb", "Nb", "Nb", "Nb", "Nb", "Nb", "Nb", "Nb", "Nb", "Nb", "Nb", "Nb", "Nb", "Nb", "Nb"], "cartesian_positions_angstrom": [[-2.211, 3.122, -13.572], [-2.318, 6.2, -13.657], [-0.203, 1.189, -13.632], [0.198, 4.447, -13.644], [-4.736, 4.729, -13.61], [2.248, 2.548, -13.474], [-4.044, 3.186, -12.183], [2.399, 2.666, -11.356], [-2.567, 1.96, -11.187], [-6.894, 5.254, -11.206], [-3.816, 5.08, -11.089], [-1.015, 5.27, -11.103], [0.435, 2.391, -11.075], [-2.511, 3.829, -10.122], [-5.253, 6.194, -10.233], [0.414, 4.193, -10.032], [-2.412, 6.375, -10.033], [-1.057, 1.467, -9.94], [1.657, 2.79, -7.598], [3.28, 3.793, -8.045], [-1.693, 6.524, -8.066], [-4.89, 6.509, -8.138], [0.007, 5.681, -7.56], [-3.301, 5.584, -7.49], [-0.006, -0.029, -7.504], [0.021, 3.784, -8.067], [-3.183, 3.742, -8.152], [-1.579, 2.856, -7.46], [-3.257, 5.606, -5.497], [-1.611, 2.821, -5.469], [0.003, 5.628, -5.531], [0.0, -0.007, -5.498], [1.627, 2.802, -5.546], [1.609, 0.948, -4.925], [-3.243, 3.741, -4.913], [-1.625, 6.535, -4.927], [3.235, 3.74, -4.932], [0.026, 3.757, -4.938], [1.619, 0.935, -2.929], [-3.239, 3.74, -2.929], [-1.619, 6.545, -2.929], [3.239, 3.74, -2.929], [0.0, 3.74, -2.929], [-3.239, 5.61, -2.296], [-1.619, 2.805, -2.296], [0.0, 5.61, -2.296], [0.0, 0.0, -2.296], [1.619, 2.805, -2.296], [-3.239, 5.61, -0.316], [-1.619, 2.805, -0.316], [0.0, 5.61, -0.316], [0.0, 0.0, -0.316], [1.619, 2.805, -0.316], [1.619, 0.935, 0.316], [-3.239, 3.74, 0.316], [-1.619, 6.545, 0.316], [3.239, 3.74, 0.316], [0.0, 3.74, 0.316], [1.619, 0.935, 2.296], [-3.239, 3.74, 2.296], [-1.619, 6.545, 2.296], [3.239, 3.74, 2.296], [0.0, 3.74, 2.296], [-3.239, 5.61, 2.929], [-1.619, 2.805, 2.929], [0.0, 5.61, 2.929], [0.0, 0.0, 2.929], [1.619, 2.805, 2.929], [-3.239, 5.583, 4.898], [-1.629, 2.829, 4.896], [0.025, 5.597, 4.887], [0.002, -0.012, 4.883], [1.596, 2.808, 4.886], [1.622, 0.935, 5.506], [-3.25, 3.725, 5.628], [-1.6, 6.522, 5.529], [3.233, 3.746, 5.486], [-0.009, 3.749, 5.603], [3.236, 3.748, 7.417], [-4.842, 6.555, 7.456], [-1.598, 6.524, 7.458], [-0.008, 3.71, 7.558], [-3.238, 3.742, 7.602], [-1.608, 8.427, 8.038], [-3.228, 5.634, 8.101], [1.635, 2.805, 8.127], [-1.623, 2.77, 8.187], [-0.028, 5.567, 8.424], [-1.888, 8.107, 9.919], [2.096, 2.886, 10.03], [-1.526, 2.473, 10.122], [-3.247, 5.99, 10.058], [-4.787, 4.778, 10.446], [-1.894, 4.52, 10.518], [-0.298, 5.621, 10.463], [0.406, 3.399, 10.954], [1.336, 5.685, 11.481], [0.082, 0.667, 11.62], [-2.432, 4.243, 12.576], [-4.681, 5.653, 12.522], [1.903, 4.105, 12.584], [-2.482, 7.498, 12.732], [-0.402, 2.356, 12.732], [1.903, 2.068, 12.95], [-0.358, 5.79, 13.242], [1.833, 2.131, 15.049], [-2.743, 2.621, 15.089], [-2.465, 5.883, 15.177], [-0.614, 0.735, 15.178], [-0.304, 3.991, 15.196], [-4.892, 4.576, 15.225], [1.963, 3.798, 17.556], [-2.353, 7.552, 17.564], [-0.176, 5.663, 17.554], [-0.446, 2.362, 17.578], [-4.771, 6.146, 17.613], [-2.605, 4.256, 17.536], [1.852, 2.133, 20.002], [-2.43, 5.884, 19.974], [-0.322, 4.04, 19.964], [-0.597, 0.768, 19.981], [-4.883, 4.507, 19.989], [-2.777, 2.647, 19.97]]}, "structure_relaxed_in_r2scan": {"lattice_angstrom": [[4.858, 2.805, 0.0], [-6.478, 5.61, 0.0], [-2.351, 3.135, 35.926]], "species": ["Nb", "Nb", "Nb", "Nb", "Nb", "Nb", "O", "O", "Nb", "Nb", "Nb", "Nb", "Nb", "O", "O", "O", "O", "O", "O", "Zn", "Zn", "Zn", "O", "O", "O", "Zn", "Zn", "O", "Zn", "Zn", "Zn", "Zn", "Zn", "O", "O", "O", "O", "O", "Zn", "Zn", "Zn", "Zn", "Zn", "O", "O", "O", "O", "O", "Zn", "Zn", "Zn", "Zn", "Zn", "O", "O", "O", "O", "O", "Zn", "Zn", "Zn", "Zn", "Zn", "O", "O", "O", "O", "O", "Zn", "Zn", "Zn", "Zn", "Zn", "O", "O", "O", "O", "O", "Zn", "Zn", "Zn", "Zn", "Zn", "O", "O", "O", "O", "O", "Zn", "Zn", "Zn", "Zn", "O", "O", "Nb", "O", "O", "O", "Nb", "Nb", "Nb", "Nb", "Nb", "O", "Zn", "Nb", "Nb", "Nb", "Nb", "Nb", "Nb", "Nb", "Nb", "Nb", "Nb", "Nb", "Nb", "Nb", "Nb", "Nb", "Nb", "Nb", "Nb"], "cartesian_positions_angstrom": [[-2.204, 3.142, -13.594], [-2.315, 6.207, -13.634], [-0.202, 1.179, -13.631], [0.214, 4.499, -13.642], [-4.733, 4.747, -13.61], [2.233, 2.586, -13.493], [-4.009, 3.186, -12.184], [2.413, 2.674, -11.364], [-2.495, 1.972, -11.247], [-6.878, 5.239, -11.245], [-3.79, 5.086, -11.134], [-1.018, 5.247, -11.11], [0.461, 2.337, -11.081], [-2.538, 3.804, -10.11], [-5.216, 6.195, -10.216], [0.412, 4.148, -10.064], [-2.376, 6.377, -10.023], [-1.061, 1.446, -9.906], [1.641, 2.784, -7.606], [3.269, 3.793, -8.053], [-1.715, 6.52, -8.087], [-4.907, 6.496, -8.155], [-0.007, 5.678, -7.576], [-3.319, 5.574, -7.49], [-0.019, -0.039, -7.492], [0.004, 3.781, -8.109], [-3.186, 3.733, -8.177], [-1.586, 2.86, -7.446], [-3.264, 5.601, -5.508], [-1.614, 2.823, -5.471], [-0.001, 5.626, -5.557], [-0.004, -0.012, -5.501], [1.621, 2.801, -5.564], [1.604, 0.948, -4.917], [-3.252, 3.737, -4.905], [-1.628, 6.527, -4.921], [3.229, 3.737, -4.924], [0.025, 3.758, -4.929], [1.619, 0.935, -2.929], [-3.239, 3.74, -2.929], [-1.619, 6.545, -2.929], [3.239, 3.74, -2.929], [0.0, 3.74, -2.929], [-3.239, 5.61, -2.296], [-1.619, 2.805, -2.296], [0.0, 5.61, -2.296], [0.0, 0.0, -2.296], [1.619, 2.805, -2.296], [-3.239, 5.61, -0.316], [-1.619, 2.805, -0.316], [0.0, 5.61, -0.316], [0.0, 0.0, -0.316], [1.619, 2.805, -0.316], [1.619, 0.935, 0.316], [-3.239, 3.74, 0.316], [-1.619, 6.545, 0.316], [3.239, 3.74, 0.316], [0.0, 3.74, 0.316], [1.619, 0.935, 2.296], [-3.239, 3.74, 2.296], [-1.619, 6.545, 2.296], [3.239, 3.74, 2.296], [0.0, 3.74, 2.296], [-3.239, 5.61, 2.929], [-1.619, 2.805, 2.929], [0.0, 5.61, 2.929], [0.0, 0.0, 2.929], [1.619, 2.805, 2.929], [-3.248, 5.589, 4.911], [-1.644, 2.834, 4.906], [0.011, 5.611, 4.892], [-0.004, -0.01, 4.892], [1.589, 2.809, 4.895], [1.612, 0.937, 5.51], [-3.265, 3.731, 5.626], [-1.613, 6.527, 5.539], [3.227, 3.749, 5.476], [-0.02, 3.759, 5.574], [3.227, 3.756, 7.418], [-4.876, 6.558, 7.479], [-1.638, 6.537, 7.484], [-0.044, 3.742, 7.536], [-3.273, 3.75, 7.621], [-1.635, 8.423, 8.056], [-3.263, 5.637, 8.106], [1.593, 2.825, 8.081], [-1.642, 2.788, 8.147], [-0.07, 5.579, 8.433], [-1.983, 8.156, 9.984], [2.071, 3.061, 9.972], [-1.46, 2.48, 10.109], [-3.262, 5.976, 10.094], [-4.845, 4.775, 10.416], [-1.89, 4.508, 10.519], [-0.288, 5.648, 10.489], [0.376, 3.362, 10.928], [1.281, 5.695, 11.562], [0.083, 0.629, 11.713], [-2.379, 4.237, 12.594], [-4.677, 5.672, 12.646], [1.944, 4.113, 12.657], [-2.403, 7.392, 12.871], [-0.356, 2.356, 12.774], [1.999, 2.109, 12.89], [-0.246, 5.759, 13.294], [1.869, 2.138, 15.086], [-2.699, 2.631, 15.123], [-2.434, 5.881, 15.191], [-0.58, 0.745, 15.207], [-0.262, 3.968, 15.208], [-4.866, 4.557, 15.274], [1.999, 3.806, 17.534], [-2.33, 7.544, 17.551], [-0.142, 5.684, 17.536], [-0.413, 2.383, 17.563], [-4.754, 6.161, 17.616], [-2.553, 4.254, 17.547], [1.876, 2.156, 19.939], [-2.398, 5.903, 19.915], [-0.302, 4.047, 19.903], [-0.589, 0.77, 19.899], [-4.86, 4.527, 19.915], [-2.741, 2.642, 19.919]]}}, {"contact_face": "(211)", "contact_strains_percent": [4.0, -1.9], "area_angstrom2": 27.3, "formula": "Nb23O28Zn24", "electron_barrier_eV": -0.38, "hole_barrier_eV": 2.88, "interface_energy_J_per_m2": -1.98, "rough_electron_barrier_at_the_opposite_face_eV": -0.47, "depth_of_the_deepest_atom_whose_bonding_differs_from_the_bulks_angstrom": 5.5, "k_mesh": [6, 6, 1], "largest_force_eV_per_angstrom": 0.072, "relaxation_settled": true, "thickest_mixed_layer_angstrom": 2.7, "contact_atoms": 23, "contact_atoms_over_3.6_angstrom_from_the_semiconductors": 12, "structure_from_the_learned_potential": {"lattice_angstrom": [[4.858, 2.805, 0.0], [-4.858, 2.805, 0.0], [-1.886, -1.028, 37.686]], "species": ["Nb", "Nb", "Nb", "Nb", "Nb", "Nb", "O", "Nb", "O", "O", "O", "Nb", "O", "O", "Zn", "Zn", "Zn", "Zn", "Zn", "Zn", "O", "O", "O", "Zn", "Zn", "Zn", "O", "O", "O", "Zn", "Zn", "Zn", "O", "O", "O", "Zn", "Zn", "Zn", "O", "O", "O", "Zn", "Zn", "Zn", "O", "O", "O", "Zn", "Zn", "Zn", "O", "O", "O", "Zn", "Zn", "O", "O", "Nb", "Zn", "O", "O", "Nb", "Nb", "Nb", "Nb", "Nb", "Nb", "Nb", "Nb", "Nb", "Nb", "Nb", "Nb", "Nb", "Nb"], "cartesian_positions_angstrom": [[0.987, 3.395, -15.357], [-1.448, 4.819, -15.304], [-0.995, 1.786, -14.087], [-3.529, 3.104, -14.043], [-0.908, 4.079, -12.488], [1.818, 3.235, -12.465], [-3.972, 2.27, -12.207], [-0.101, 1.072, -11.436], [2.195, 1.466, -11.46], [0.155, 3.058, -10.962], [2.89, 3.818, -10.624], [1.758, 2.69, -9.48], [0.65, 1.052, -9.333], [0.821, 3.751, -8.279], [-3.188, 2.762, -7.853], [-1.118, 4.24, -8.035], [-0.915, 1.168, -7.84], [-1.63, 2.772, -5.719], [0.019, 0.031, -5.728], [1.606, 2.801, -5.282], [1.643, 0.92, -4.902], [-1.617, 0.94, -4.915], [-0.038, 3.749, -4.968], [1.619, 0.935, -2.929], [-1.619, 0.935, -2.929], [0.0, 3.74, -2.929], [-1.619, 2.805, -2.296], [0.0, 0.0, -2.296], [1.619, 2.805, -2.296], [-1.619, 2.805, -0.316], [0.0, 0.0, -0.316], [1.619, 2.805, -0.316], [1.619, 0.935, 0.316], [-1.619, 0.935, 0.316], [0.0, 3.74, 0.316], [1.619, 0.935, 2.296], [-1.619, 0.935, 2.296], [0.0, 3.74, 2.296], [-1.619, 2.805, 2.929], [0.0, 0.0, 2.929], [1.619, 2.805, 2.929], [-1.61, 2.794, 4.869], [-0.008, -0.006, 4.904], [1.617, 2.808, 4.903], [1.64, 0.92, 5.524], [-1.622, 0.95, 5.562], [-0.018, 3.729, 5.562], [-3.17, 3.692, 7.458], [-0.042, 3.723, 7.514], [-1.633, 0.967, 7.514], [0.016, 0.01, 8.018], [1.611, 2.774, 8.021], [-1.61, 2.791, 8.456], [0.09, 0.268, 9.931], [1.432, 2.584, 9.934], [3.352, 1.994, 10.438], [1.564, 4.507, 10.439], [-1.632, 2.804, 10.577], [0.979, 1.295, 11.947], [-0.478, 3.448, 12.227], [-1.616, 1.483, 12.23], [3.5, 2.372, 12.764], [1.306, 4.186, 12.77], [-0.879, 2.369, 14.053], [1.518, 0.99, 14.396], [1.934, 3.54, 15.532], [-0.486, 4.955, 15.532], [-0.073, 1.904, 16.922], [-2.477, 3.292, 16.948], [2.748, 3.081, 18.263], [0.317, 4.486, 18.263], [0.728, 1.446, 19.64], [-1.704, 2.845, 19.613], [3.536, 2.619, 20.949], [1.101, 4.037, 20.976]]}, "structure_relaxed_in_r2scan": {"lattice_angstrom": [[4.858, 2.805, 0.0], [-4.858, 2.805, 0.0], [-2.023, -0.845, 37.615]], "species": ["Nb", "Nb", "Nb", "Nb", "Nb", "Nb", "O", "Nb", "O", "O", "O", "Nb", "O", "O", "Zn", "Zn", "Zn", "Zn", "Zn", "Zn", "O", "O", "O", "Zn", "Zn", "Zn", "O", "O", "O", "Zn", "Zn", "Zn", "O", "O", "O", "Zn", "Zn", "Zn", "O", "O", "O", "Zn", "Zn", "Zn", "O", "O", "O", "Zn", "Zn", "Zn", "O", "O", "O", "Zn", "Zn", "O", "O", "Nb", "Zn", "O", "O", "Nb", "Nb", "Nb", "Nb", "Nb", "Nb", "Nb", "Nb", "Nb", "Nb", "Nb", "Nb", "Nb", "Nb"], "cartesian_positions_angstrom": [[1.044, 3.353, -15.341], [-1.354, 4.785, -15.329], [-0.916, 1.778, -14.078], [-3.44, 3.089, -14.029], [-0.849, 4.112, -12.568], [1.903, 3.288, -12.462], [-3.925, 2.316, -12.162], [-0.017, 1.13, -11.425], [2.254, 1.519, -11.447], [0.243, 3.078, -10.999], [3.017, 3.8, -10.596], [1.838, 2.674, -9.501], [0.675, 1.01, -9.326], [0.799, 3.675, -8.308], [-3.209, 2.689, -7.85], [-1.114, 4.044, -8.087], [-0.894, 0.975, -7.937], [-1.636, 2.762, -5.706], [0.034, 0.032, -5.739], [1.604, 2.808, -5.268], [1.654, 0.928, -4.89], [-1.607, 0.93, -4.911], [-0.043, 3.75, -4.967], [1.619, 0.935, -2.929], [-1.619, 0.935, -2.929], [0.0, 3.74, -2.929], [-1.619, 2.805, -2.296], [0.0, 0.0, -2.296], [1.619, 2.805, -2.296], [-1.619, 2.805, -0.316], [0.0, 0.0, -0.316], [1.619, 2.805, -0.316], [1.619, 0.935, 0.316], [-1.619, 0.935, 0.316], [0.0, 3.74, 0.316], [1.619, 0.935, 2.296], [-1.619, 0.935, 2.296], [0.0, 3.74, 2.296], [-1.619, 2.805, 2.929], [0.0, 0.0, 2.929], [1.619, 2.805, 2.929], [-1.608, 2.794, 4.871], [-0.012, -0.007, 4.911], [1.615, 2.812, 4.911], [1.638, 0.92, 5.516], [-1.624, 0.952, 5.57], [-0.021, 3.728, 5.57], [-3.174, 3.697, 7.454], [-0.045, 3.722, 7.536], [-1.631, 0.974, 7.536], [0.015, 0.013, 8.016], [1.61, 2.777, 8.017], [-1.618, 2.797, 8.473], [0.179, 0.244, 9.94], [1.492, 2.518, 9.941], [3.432, 2.003, 10.45], [1.594, 4.431, 10.455], [-1.709, 2.853, 10.599], [0.99, 1.291, 11.963], [-0.435, 3.433, 12.223], [-1.573, 1.456, 12.224], [3.561, 2.349, 12.791], [1.36, 4.149, 12.779], [-0.844, 2.349, 14.056], [1.569, 0.965, 14.391], [1.988, 3.523, 15.556], [-0.427, 4.936, 15.554], [-0.01, 1.889, 16.926], [-2.437, 3.28, 16.929], [2.767, 3.083, 18.25], [0.34, 4.496, 18.246], [0.709, 1.486, 19.602], [-1.709, 2.881, 19.579], [3.511, 2.707, 20.894], [1.053, 4.119, 20.939]]}}], "notes_on_the_results": {"notes": ["in cells 2 and 3 one or more of the contact's atoms have at least four O neighbours, as in their oxide, which the mixed layer's thickness can miss; the barrier is that of this reacted interface", "in cells 1, 2 and 3 the two interfaces together hold much more O than the semiconductor's formula gives, as the search could add and remove atoms; a real contact with less O to draw on could have another barrier", "at electron barriers under 0.37 eV the Fermi level is inside r²SCAN's own conduction band, whose electrons may hold the barrier up", "in 2 of its 3 cells the two crystals have mixed, so the interface isn't abrupt: the barrier there is that of the mixed layer found, and not of the contact's own crystal and face, and the interface energy includes the heat of that reaction, as far as this thin cell and short search let it go", "the search could add or remove atoms at the chemical potentials given, as if from a reservoir, and the interface energy includes what that gained; had the two crystals been their only source, with pure elements left over, the same cells would give −0.34 J/m², or less if those elements reacted in turn"]}, "run_times": ["structure search with the learned potential PET-MAD, 3 runs (75 to 146 atoms): 500 to 580 s each on 16 vCPUs (AMD EPYC, Intel Xeon).", "r²SCAN relaxation in our DFT code, 3 runs (75 to 146 atoms): 171 to 226 s each on 16 vCPUs (AMD EPYC).", "r²SCAN single point in our DFT code (146 atoms): 720 s on 16 vCPUs (AMD EPYC).", "r²SCAN single point in our DFT code, 2 runs (75 to 123 atoms): 121 to 144 s each on 16 vCPUs (AMD EPYC, Intel Xeon)."]}